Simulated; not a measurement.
{"formula": "SbI3", "space_group": "R-3", "property": "point defect", "of": {"defect": "Cr on Sb's site"}, "method": {"name": "DD-RSH-CAM supercell at one k-point, with the atoms held where r²SCAN+rVV10 left them after a search in PBEsol, and corrected for its size", "program": "Our DFT code for the hybrid's energies, with VASP 6.6.1 for the search and the defect's orbitals, our DFT code for the band gap and the permittivities, and pydefect 0.10.1 for the correction", "known_error": "Only four levels of V to Ni in semiconductors were checked, which were 0.5 eV from measured ones on average and up to 1.2. Those checks against measurement, and any on this hybrid's levels in the notes, took its energies from VASP, and weren't repeated with our DFT code's, which are used here."}, "notes": ["Charges from +3 to −3 were calculated, in a supercell of 48 atoms whose images lie 13.3 Å apart. There, at one mean-value k-point, away from Γ, VASP relaxed 46 defect structures with PBEsol, and then, with r²SCAN+rVV10, the best at each charge that the defect held. A relaxation stops, often at its first step in the second functional, once it is predicted to gain under 4 meV more in the first or 8 meV in the second, and that gain is counted. One that runs out of steps may have up to 50 meV left. The size correction (after Kumagai and Oba) uses a static permittivity of 7 to 22 by axis.", "Only the nearest neighbours are listed, so longer bonds may be left out.", "The remaining notes are on the crystal's structure and ground state.", "The gap of a halide in r²SCAN+rVV10 is typically 25 to 35% too narrow, by our tests.", "With spin–orbit coupling a gap in r²SCAN+rVV10 is usually too narrow, so it needn't be nearer the real one than the gap without."], "caution": "Some of these results are doubtful; see the notes after them.", "values": {"host_band_gap_eV": 2.93, "stable_charges": [0, -1, -2, -3], "transition_levels": [{"charges": "0/-1", "above_valence_band_eV": 0.8, "below_conduction_band_eV": 2.13}, {"charges": "-1/-2", "above_valence_band_eV": null, "below_conduction_band_eV": null}, {"charges": "-2/-3", "above_valence_band_eV": null, "below_conduction_band_eV": null}]}, "structure": {"cell": {"a": 7.424, "c": 20.703}, "sites": [["Sb", "6c", 0, 0, 0.1683], ["I", "18f", 0.0058, 0.3366, 0.919]], "relaxed_in": "r²SCAN+rVV10", "starting_structure": "a measured one from the Crystallography Open Database"}, "ground_state": {"method": "r²SCAN+rVV10", "program": "our DFT code", "energy_above_hull_meV_per_atom": 0, "magnetic_order": "none"}, "notes_on_the_results": {"notes": ["VASP then ran DD-RSH-CAM on five of the defect's structures and on the perfect cell, with the atoms held. Those are the states that were stable in r²SCAN or might become so, with any other spin that lay lowest in PBEsol but that neither of the two could hold, and the hybrid hasn't tested any other charge. The valence-band top is the perfect cell's highest level, moved by r²SCAN's step from its k-point to the true top, and the gap of 2.9 eV is DD-RSH-CAM's by our DFT code. These values leave out spin–orbit coupling, which narrows the ground state's gap by 0.41 eV. DD-RSH-CAM's share of exact exchange falls from 100% at short range to 15% at long range, which is the inverse of the crystal's electronic permittivity, and is half way between at 0.4 Å. Our DFT code then ran each of VASP's DD-RSH-CAM supercells again, with its own PAW files, starting from VASP's spins, and sought no other spin. The hybrid's energies and forces, the potentials for its size corrections and the perfect cell's levels are all our DFT code's. VASP's runs give only the shapes and heights of the defect's orbitals, which decide whether a state counts, and the atoms' shares of the spin.", "As the Fermi level rises through the gap, the defect's charge goes from 0 to −1, then −2, then −3. (0/−1) lies 0.80 eV above the valence-band top and 2.13 eV below the conduction-band bottom. No positive state was found to be stable in the gap.", "At a charge of 0, with three unpaired electrons and 89% of the atoms' spin on one Cr, it has 6 I at 2.74 to 2.78 Å, where Sb had 6 I at 3.00 to 3.07 Å. At a charge of −1, with four unpaired electrons and 96% of the atoms' spin on one Cr, it has 6 I at 2.75 to 3.14 Å, where Sb had 6 I at 3.00 to 3.07 Å. At a charge of −2, with five unpaired electrons and 81% of the atoms' spin on one Cr, it has 6 I at 2.75 to 3.13 Å, where Sb had 6 I at 3.00 to 3.07 Å. At a charge of −3, with four unpaired electrons and 85% of the atoms' spin on one Cr, it has 6 I at 2.72 to 3.01 Å, where Sb had 6 I at 3.00 to 3.07 Å.", "In DD-RSH-CAM some of the charge is in a band at a charge of +3, so that state is left out.", "At a charge of −1, −2 and −3 at least one starting structure didn't settle, or rearranged the whole cell, and is left out. Where Cr has a partly filled d or f shell, its levels are less sure, since its structures and spins come from semilocal functionals, and a hybrid too can misplace such a shell.", "In r²SCAN another spin lay about as low at a charge of −2. The hybrid may not have been run with that spin, so such a charge may be more stable than it seems here.", "The charge −2 is stable by only 0.03 eV, which is within this method's error, so it may not be stable at all. In the study in r²SCAN, the last electron at a charge of −2 and −3 is bound hardly more deeply, if at all, than one that traps itself in the perfect crystal, which gains 0.41 eV with its self-interaction avoided. So it may belong or pass to the host, and those charges may not be stable.", "At one or more charges, the potentials at the distant atoms, on which the correction for the supercell's size is aligned, disagree among themselves. So that correction is unusually uncertain there, and the values that it's likeliest to spoil aren't given."]}, "run_times": {"this_property": ["Our DFT code, r²SCAN DFPT permittivity and Born charges with their ground state (8 atoms, 4×4×4 k-mesh, further k-points of its own for the field's response): 14 s on 16 vCPUs (AMD EPYC).", "Our DFT code, RPA@r²SCAN dielectric matrix at one q-point with its ground state (8 atoms, 4 k-points, 1,374 empty bands, 150 eV screening cutoff): 49 s on 16 vCPUs (Intel Xeon).", "Our DFT code, DD-RSH-CAM single point (8 atoms, 3×3×3 k-mesh): 33 s on 16 vCPUs (Intel Xeon).", "Our DFT code, DD-RSH-CAM's screened stand-in single point with band energies (8 atoms, 3×3×3 k-mesh, bands at 6 k-points): 2.5 min on 16 vCPUs (Intel Xeon).", "Our DFT code, r²SCAN single point, 2 runs (8 atoms): 9 s (3×3×3 k-mesh) and 13 s (5×5×5 k-mesh) on 4 vCPUs (AMD EPYC).", "Our DFT code, r²SCAN single point with band energies, 3 runs (8 atoms, 3×3×3 k-mesh): from 11 s (bands at 15 k-points) to 17 s (bands at 51 k-points) on 4 vCPUs (AMD EPYC), summing to 43 s.", "Our DFT code, HSE06 single point with band energies (8 atoms, 3×3×3 k-mesh, bands at 6 k-points): 50 s on 16 vCPUs (AMD EPYC).", "Our DFT code, r²SCAN single point with band energies (8 atoms, 4×4×4 k-mesh, bands at 4 k-points): 12 s on 4 vCPUs (AMD EPYC).", "Our DFT code, r²SCAN DFPT Γ-point phonons, permittivity and Born charges with their ground state (8 atoms, 4×4×4 k-mesh, further k-points of its own for the field's response): 23 s on 16 vCPUs (AMD EPYC).", "pydefect, finite-size charge corrections, 51 runs: 2 to 3 s each on 4 vCPUs, summing to 2.0 min.", "Our DFT code, DD-RSH-CAM single point of a supercell, 6 runs (48 atoms, 1 k-point): from 17 min to 65 min (spin-polarised) on 4 vCPUs (Intel Xeon), summing to 3.8 h.", "Its runs, timed or not, include those on the perfect crystal, and the semilocal search for the defect's structures."]}}